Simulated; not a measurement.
{"formula": "CoC2O4·4H2O", "space_group": "P-1", "property": "refractive index and optical absorption", "method": {"name": "r²SCAN+U+rVV10 by independent particles, moved to HSE06's gap, without excitons, local fields, phonons or spin–orbit coupling", "program": "dft", "known_error": "We have no test on magnets, and in our tests on 54 other crystals with direct gaps over 1.2 eV, it missed the refractive index measured below the gap by 3% on average."}, "notes": ["In a magnet one shift for all transitions is crude, and those within an ion's own shell, which colour many such crystals, are missing. Local fields would lower the index and the absorption most for light polarised perpendicular to its chains.", "The onsets share the error of HSE06's gap. In our tests on 44 magnetic insulators of 3d metals, HSE06 missed the measured gap, mostly an edge of absorption, by 0.7 eV on average, and was usually too wide.", "The remaining notes are on the crystal's structure and ground state.", "In our tests on oxides, the gap in r²SCAN with a U missed measured ones by 0.5 eV on average, and was about as often too wide as too narrow.", "r²SCAN+U+rVV10 can choose the wrong magnetic order, or give one to a crystal that really has none."], "caution": "Some of these results are doubtful; see the notes after them.", "values": {"refractive_index_at_long_wavelengths": 1.58, "electronic_permittivity": 2.49, "refractive_index_at_589_nm": 1.6, "refractive_index_at_589_nm_by_polarisation": {"at 38° from a": 1.48, "at 59° from a": 1.56, "at 29° from c": 1.74}, "birefringence_at_long_wavelengths": 0.236, "birefringence_at_589_nm": 0.257, "abbe_number": 42, "onset_of_direct_absorption_at_1_per_μm_eV": 4.33, "onset_above_band_gap_eV": 0.01, "onset_of_direct_absorption_at_10_per_μm_eV": 4.41, "direct_absorption_at_589_nm_per_μm": 0, "efficiency_of_an_ideal_solar_cell_0.5_μm_thick_by_direct_absorption_percent": 0.0}, "structure": {"cell": {"a": 5.989, "b": 8.63, "c": 10.998, "alpha": 68.26, "beta": 80.62, "gamma": 72.47}, "sites": [["Co", "1a", 0, 0, 0], ["Co", "2i", 0.0158, 0.3549, 0.3162], ["H", "2i", 0.2329, 0.5589, 0.1293], ["H", "2i", 0.3153, 0.8207, 0.601], ["H", "2i", 0.3035, 0.7785, 0.2826], ["H", "2i", 0.3135, 0.4023, 0.933], ["H", "2i", 0.3108, 0.0516, 0.8001], ["H", "2i", 0.3072, 0.0952, 0.5898], ["H", "2i", 0.3326, 0.5242, 0.2622], ["H", "2i", 0.3159, 0.7238, 0.4996], ["H", "2i", 0.3448, 0.1427, 0.9002], ["H", "2i", 0.4627, 0.3552, 0.6591], ["H", "2i", 0.4701, 0.7457, -0.0019], ["H", "2i", 0.4695, 0.0432, 0.3402], ["C", "2i", 0.061, 0.735, 0.8927], ["C", "2i", 0.0913, 0.4185, 0.5385], ["C", "2i", 0.1058, 0.1025, 0.1964], ["O", "2i", 0.1158, 0.6027, 0.8611], ["O", "2i", 0.1309, 0.7475, 0.9898], ["O", "2i", 0.1512, 0.4152, 0.6435], ["O", "2i", 0.1579, 0.9679, 0.1675], ["O", "2i", 0.1667, 0.3005, 0.4896], ["O", "2i", 0.1752, 0.1169, 0.2926], ["O", "2i", 0.2761, 0.7247, 0.5894], ["O", "2i", 0.2845, 0.4675, 0.2122], ["O", "2i", 0.2917, 0.0503, 0.8902], ["O", "2i", 0.3612, 0.9799, 0.6553], ["O", "2i", 0.3665, 0.6675, 0.3513], ["O", "2i", 0.3814, 0.2774, 0.9663]], "relaxed_in": "r²SCAN+U+rVV10 (U = 2.3 eV on Co)", "starting_structure": "a calculated one from the Materials Project"}, "ground_state": {"method": "r²SCAN+U+rVV10", "program": "dft", "energy_above_hull_meV_per_atom": 29, "magnetic_order": "antiferromagnetic"}, "notes_on_the_results": {"notes": ["Every transition is moved up by 0.94 eV, which makes the least direct gap 4.33 eV, as in HSE06. That is also its band gap, to within 0.02 eV.", "The transition across r²SCAN+U+rVV10's least direct gap is weak: its Kane energy 2|p|²/m is 0.26 eV, as a mean over polarisations. That is summed over the 4 transitions within about 0.03 eV of the lowest. The first transition at that point whose mean Kane energy is 1 eV or more lies 2.76 eV higher. But absorption is strong just above that gap, so the transition across the least direct gap doesn't describe the edge.", "Some polarisation reaches 1 per μm at 4.33 eV, but from 4.99 to 5.62 eV none does, and only at 6.05 eV do they all. The first polarisation lies at 29° from c and the last at 51° from a, 90° apart. In between, the strongest absorption falls back to 0.04 per μm, at 5.16 eV.", "Up to 11 eV, the mean ε₂, smoothed by 0.1 eV, has 6 peaks, of which the lowest in energy and the most prominent are 0.70 at 4.5 eV, 1.2 at 6.7 eV, 2.1 at 9.3 eV and 2.5 at 10.1 eV.", "A weaker band lies below the main absorption, and the onset at 1 per μm may be either's."]}, "run_times": {"this_property": ["HSE06 single point with band energies (114 atoms, 8 k-points, bands at 2 k-points, spin-polarised): 2.0 min on 32 vCPUs (AMD EPYC).", "r²SCAN+U+rVV10 single point with independent-particle optics (114 atoms, 48 k-points, 286 empty bands, k·p interpolation between the k-points, spin-polarised): 2.2 h on 32 vCPUs (AMD EPYC).", "r²SCAN+U+rVV10 single point with independent-particle optics (114 atoms, 48 k-points, 1 k-point for the optics, 184 empty bands, spin-polarised): 11 min on 16 vCPUs (AMD EPYC).", "Together these used 74 vCPU-hours."]}}